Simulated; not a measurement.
{"formula": "AgInTe2", "space_group": "I-42d", "property": "an insulator's onset of absorption, refractive index and limiting solar efficiency", "method": {"name": "an absorption spectrum, starting from the crystal as relaxed in r²SCAN+rVV10", "program": "dft", "settings": {"gap": "own", "wavelength": 589, "thickness": 500}, "run_in": "r²SCAN+rVV10", "by_quantity": ["optical gap: r²SCAN+rVV10 with independent particles and r²SCAN+rVV10's gap, where absorption reaches 1 per μm", "birefringence: r²SCAN+rVV10 with independent particles and r²SCAN+rVV10's gap, at long wavelengths; in size", "electronic permittivity: r²SCAN+rVV10 with independent particles and r²SCAN+rVV10's gap; a mean over directions", "refractive index: r²SCAN+rVV10 with independent particles and r²SCAN+rVV10's gap, at long wavelengths; a mean over directions"], "in_general": "Direct transitions are summed as independent particles, usually on r²SCAN's bands, and all are moved by one shift, to the chosen method's least direct gap. Excitons, local fields, phonons and spin–orbit coupling are left out. Abbe numbers are typically a quarter too high, and absorption near the edge is often only half the measured. The DFT code gives the shifted dielectric function and the gap's transitions, from few k-points, since it interpolates by k·p theory. Our own scripts work out the absorption, indices, Kane energy and a film's limiting efficiency under NREL's ASTM G173 spectrum."}, "notes": ["If p, d or f levels of Te form a band edge, spin–orbit coupling mixes them, which can shrink the spread between polarisations."], "values": {"photon_energy_at_which_absorption_reaches_1_per_μm_in_eV": 0.71, "height_of_the_onset_of_absorption_above_the_band_gap_in_eV": 0.15, "Kane_energy_of_the_transition_across_the_least_direct_gap_in_eV": 3.0, "spread_of_the_onset_of_absorption_between_polarisations_in_eV": 0.09, "absorption_coefficient_at_589_nm_in_per_μm": 32.15, "limiting_solar_efficiency_of_a_film_500_nm_thick_in_%": 15.7, "refractive_index_at_589_nm": 3.39, "refractive_index_at_589_nm_if_that_lies_below_the_direct_gap": null, "long-wave_refractive_index_by_independent_particles": 3.19, "electronic_permittivity_by_independent_particles": 10.2, "birefringence_at_589_nm": 0.223, "birefringence_at_589_nm_if_that_lies_below_the_direct_gap": null, "long-wave_birefringence_by_independent_particles": 0.001, "Abbe_number": null}, "structure": {"cell": {"a": 6.481, "c": 12.74}, "sites": [["Ag", "4a", 0, 0, 0], ["In", "4b", 0, 0, 0.5], ["Te", "8d", 0.2459, 0.25, 0.125]], "relaxed_in": "r²SCAN+rVV10", "starting_structure": "a measured one from the Crystallography Open Database"}, "notes_on_the_results": {"notes": ["Optical spectrum by independent particles, in the DFT code with r²SCAN+rVV10, without excitons, local fields, phonons or spin–orbit coupling. The least direct gap is the same as in r²SCAN+rVV10, 0.56 eV. That is also its band gap.", "The transition across r²SCAN+rVV10's least direct gap, at Γ, is allowed: its Kane energy 2|p|²/m is 3.00 eV, as a mean over polarisations (0.00 across c and 9.0 along c). Another strong one lies only 0.10 eV higher, and isn't counted.", "Averaged over polarisations, absorption reaches 1 per μm (10⁴ cm⁻¹) at 0.71 eV, which is 0.15 eV above the band gap of 0.56 eV, and 10 per μm at 1.75 eV. At 589 nm (2.10 eV) it is 32 per μm.", "Some polarisation reaches 1 per μm at 0.65 eV, and at 0.73 eV all of them do, a spread of 0.09 eV. By axis, it is first reached at 0.73 eV across c and 0.65 eV along c.", "Up to 8 eV, the mean ε₂ has peaks of 9.2 at 2.1 eV and 12 at 4.5 eV.", "With the ions held, the mean permittivity is 10.20 in the static limit, for a long-wave index of 3.19 and a birefringence of 0.001. At 589 nm the mean refractive index is 3.39 (3.47 across c and 3.24 along c), with a birefringence of 0.223. That photon's energy lies above the direct gap, so the index there is the real part of a complex one, and can change fast with the wavelength. The mean index doesn't rise from 656 nm to 486, where it is 3.82 and 2.72, so it has no Abbe number.", "Sunlight (AM1.5G) offers 64.4 mA/cm² above the band gap of 0.56 eV, of which a film 500 nm thick on a mirror, with no reflection at its front, absorbs 58.3. With only the radiative loss of a perfect absorber with that gap, the film's efficiency would be 15.7%."]}, "run_times": {"this_calculation": ["r²SCAN+rVV10 single point with independent-particle optics, 2 runs (8 atoms, 147 k-points): 24 s (1 k-point for the optics, 14 empty bands) and 3.2 min (47 empty bands) on 4 vCPUs (AMD EPYC)."]}}